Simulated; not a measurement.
{"formula": "LaCoAsN", "space_group": "P4/nmm", "property": "surface energy and work function", "of": {"face": "(1 0 1)", "termination": "La, with Co at 0.57 Å beneath it as cut"}, "method": {"name": "r²SCAN on a slab", "program": "dft", "known_error": "In our r²SCAN tests on four faces of Fe and Ni, work functions were 0.25 to 1.0 eV too low, and Fe's mean surface energy matched measurement; other magnets' are untested."}, "notes": ["The slab was started in the crystal's magnetic order, and no other was tried at the face.", "The surface stress is rough: in our test on one face of a metal, it went from 0.8 to 1.9 N/m with the mesh and the thickness.", "The moments are sizes, for each element's outermost atoms, however deep those lie. Each is within a sphere whose radius is about 0.4 of its atom's shortest bond, so a change in that bond at the face changes the value by that alone.", "The slab is bare and stoichiometric. A learned potential (PET-OMat) chose its cut and starting positions, from which r²SCAN relaxed it. A reconstruction may have been missed, and no other thickness was tried.", "The remaining notes are on the crystal's structure and ground state.", "r²SCAN can give a metal moments that are too large, or that the real one lacks, and can choose the wrong order."], "caution": "Some of these results are doubtful; see the notes after them.", "values": {"surface_energy_J_per_m2": 1.4, "work_function_eV": 2.12, "tensile_surface_stress_averaged_over_directions_N_per_m": -1.0, "outer_atoms_move_out_from_slab_middle_A": {"La": -0.32}, "moment_within_spheres_of_topmost_atoms_μB": {"Co": 1.27}, "their_moment_within_spheres_in_the_crystal_μB": {"Co": 0.65}}, "structure": {"origin_choice": 2, "cell": {"a": 3.882, "c": 8.372}, "sites": [["La", "2c", 0.25, 0.25, 0.3384], ["Co", "2a", 0.75, 0.25, 0], ["As", "2c", 0.25, 0.25, 0.8564], ["N", "2c", 0.25, 0.25, 0.6277]], "relaxed_in": "r²SCAN", "starting_structure": "a guess, made by putting other elements into another crystal's structure, and relaxing or resizing it with learned potentials", "slab": {"atoms": 24, "thickness_A": 10.6, "surface_cell": {"a": 3.88, "b": 9.23, "gamma": 90.0}}}, "ground_state": {"method": "r²SCAN", "program": "dft", "energy_above_hull_meV_per_atom": 0, "magnetic_order": "ferromagnetic", "kind_of_order_is_decided_in_this_method": false}, "notes_on_the_results": {"notes": ["Those differ slightly, which adds to the error of any difference between the runs, and can by itself fail a check.", "The cut breaks 11.2 La–As (3.19 Å), 11.2 La–La (3.85 to 3.88 Å), 11.2 La–N (2.76 Å), 5.6 Co–As (2.28 Å) and 5.6 Co–Co (2.75 Å) bonds per nm², for the two new faces together.", "Another cut of this face gives 1.16 J/m².", "The remaining notes are on the crystal's structure and ground state.", "The magnetic order is undecided, since the lowest states are too close to rank with confidence."]}, "run_times": {"this_property": ["The learned potential PET-OMat, first guess at the structure, which DFT may not use (8 atoms): 11 s on 4 vCPUs (AMD EPYC).", "The learned potential PET-OMat, screening and relaxations of candidate slabs, 3 runs (at most 96 atoms): from 23 s (1 face) to 3.7 min (13 faces) on 16 vCPUs (AMD EPYC), summing to 4.8 min.", "r²SCAN relaxation in a fixed cell, 3 runs (spin-polarised, cell with vacuum): from 61 s (16 atoms, 100 k-points, 4 steps) to 3.5 min (24 atoms, 40 k-points, 8 steps) on 16 vCPUs (Intel Xeon), summing to 7.9 min.", "r²SCAN single point, 7 runs (spin-polarised): from 28 s (8 atoms, 1,568 k-points) to 2.0 min (24 atoms, 84 k-points, cell with vacuum) on 16 vCPUs (Intel Xeon), summing to 9.2 min.", "r²SCAN relaxation in a fixed cell, with its SCF unconverged (24 atoms, 40 k-points, spin-polarised, cell with vacuum): 9.3 min on 16 vCPUs (Intel Xeon).", "r²SCAN relaxation in a fixed cell (24 atoms, 40 k-points, spin-polarised, cell with vacuum, 10 steps): 48 min on 32 vCPUs (Intel Xeon).", "Together these used 34 vCPU-hours.", "These runs were for 4 cuts of its faces together."]}}